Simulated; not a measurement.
{"formula": "C20H24Cd2Cl4N2O4", "space_group": "P-1", "property": "spin–orbit splittings at the band edges", "method": {"name": "r²SCAN with spin–orbit coupling", "program": "dft", "known_error": "In our tests on 11 semiconductors with no atom heavier than tellurium, r²SCAN's split-off energies were typically 5% under the measured ones (in Carrier and Wei, arXiv:cond-mat/0403409), while its gaps are usually too narrow, and its spin splittings have had only one test against measurement (Sakano et al., arXiv:1205.3005)."}, "notes": ["The bands, and so the gap, were made self-consistent with spin–orbit coupling, with no atom moved.", "The crystal has an inversion, which with time reversal keeps every level twofold, so no band's spins are split.", "Coordinates of k are in the reciprocal axes of the conventional cell.", "The remaining notes are on the crystal's structure and ground state.", "The gap in r²SCAN+rVV10 is typically 20 to 30% too narrow, by our tests."], "values": {"r²SCAN_gap_without_the_coupling_eV": 2.3, "r²SCAN_gap_with_the_coupling_eV": 2.3, "valence_top_at": "zone-boundary point k = (0, 0.5, 0)", "conduction_bottom_at": "near k = (0.25, −0.42, 0.46)", "valence_spin_splitting_meV": 0, "valence_spin_splitting_coefficient_α_eV_Å": 0, "conduction_spin_splitting_meV": 0, "conduction_spin_splitting_coefficient_α_eV_Å": 0}, "structure": {"cell": {"a": 7.155, "b": 8.092, "c": 11.297, "alpha": 106.05, "beta": 99.75, "gamma": 99.63}, "sites": [["N", "2i", 0.2198, 0.2459, 0.7738], ["H", "2i", 0.0245, 0.2192, 0.6049], ["H", "2i", 0.1088, 0.23, 0.8218], ["H", "2i", 0.0803, 0.0184, 0.6224], ["H", "2i", 0.1049, 0.4777, 0.1883], ["H", "2i", 0.1506, 0.4029, 0.3868], ["H", "2i", 0.2053, 0.5033, 0.7701], ["H", "2i", 0.2542, 0.1712, 0.5862], ["H", "2i", 0.3585, 0.4928, 0.908], ["H", "2i", 0.3246, 0.1854, 0.8061], ["H", "2i", 0.3501, 0.6262, 0.5873], ["H", "2i", 0.4357, 0.4486, 0.7633], ["H", "2i", 0.4524, 0.0805, 0.3016], ["Cd", "1a", 0, 0, 0], ["Cd", "1d", 0.5, 0, 0], ["C", "2i", 0.1386, 0.1573, 0.6365], ["C", "2i", 0.1896, 0.5778, 0.2748], ["C", "2i", 0.2173, 0.5348, 0.3891], ["C", "2i", 0.2517, 0.7863, 0.1516], ["C", "2i", 0.2736, 0.7415, 0.2724], ["C", "2i", 0.3107, 0.4359, 0.8057], ["C", "2i", 0.3272, 0.657, 0.4992], ["C", "2i", 0.3876, 0.8742, 0.3855], ["C", "2i", 0.4152, 0.8294, 0.5011], ["C", "2i", 0.4719, 0.0441, 0.3876], ["O", "2i", 0.0845, 0.7975, 0.1013], ["O", "2i", 0.4035, 0.8123, 0.1106], ["Cl", "2i", 0.1752, 0.8676, 0.8197], ["Cl", "2i", 0.3225, 0.2226, 0.1143]], "relaxed_in": "r²SCAN+rVV10", "starting_structure": "a measured one from the Crystallography Open Database"}, "ground_state": {"method": "r²SCAN+rVV10", "program": "dft", "energy_above_hull_meV_per_atom": 127, "magnetic_order": "none"}, "notes_on_the_results": {"notes": ["Without the coupling, neither edge is a threefold level that lies clear of the other bands, so no split-off energy is given.", "The remaining notes are on the crystal's structure and ground state.", "Its volume ends 5% smaller than in the measured structure from which it began. The calculation leaves out thermal and zero-point expansion."]}, "run_times": {"this_property": ["r²SCAN single point, 2 runs (56 atoms): 9 s (18 k-points) and 22 s (72 k-points) on 16 vCPUs (AMD EPYC).", "r²SCAN single point with band energies, 3 runs (56 atoms, 18 k-points): from 12 s (bands at 15 k-points) to 26 s (bands at 68 k-points) on 16 vCPUs (AMD EPYC), summing to 62 s.", "r²SCAN+SOC single point with band energies (56 atoms, 18 k-points, with a search for the band edges over many further k-points): 72 s on 16 vCPUs (AMD EPYC).", "Together these used 44 vCPU-minutes."]}}